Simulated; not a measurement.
{"material": "amorphous Si₀.₈Ge₀.₂O₂ on 4H-SiC", "family": "amorphous insulators on GaN and silicon carbide", "design": {"channel": "4H-SiC", "host": "Si", "guest": "Ge", "share": 0.2, "nitrogen": 0}, "what": "one periodic stack of amorphous Si₀.₈Ge₀.₂O₂ and 4H-SiC(0001), with two interfaces", "formula": "C120Ge7H24O82Si148", "method": "Quenched from the melt with the learned potential PET-MAD, and partly relaxed in r²SCAN with the channel's inner planes held. The barriers use this stack's line-up, HSE06 edges for the channel, and dielectric-dependent PBE0 edges for the vibrating glass. The channel is two mirrored halves, whose backs are capped with hydrogen and face each other across a gap.", "check_against_measurements": {"summary": "Barriers for holes were compared with 18 photoemission values from three groups, mostly of simple oxides on GaN. A change of insulator within one group's values was 0.63 eV off, against 1.03 eV for predicting no change, but among the metal oxides alone it was hardly better than predicting no change. Barriers for electrons failed the same check (1.6 eV off, no better than no change), and oxynitrides, the interface's own dipole and the other properties are unchecked.", "properties": {"barrier for holes": {"bar": "missed, with an error in a change of 0.63 eV, where 0.5 was allowed and predicting no change gives 1.03", "least_change_taken_as_resolved": "0.65 eV"}}, "failed": {"barrier for electrons": "an error in a change of 1.63 eV, against a bar of 0.50 and 1.60 for predicting no change"}}, "known_limit": "Against 12 measured cases on GaN and SiC, ten of this method's conduction edges were within about 0.8 eV, as often high as low. MgO's was about 3 eV too low, and that of an oxide of Al and Ti 1.5 eV too high. So a change in the barrier for electrons between insulators was no better than predicting none.", "caveats": ["By our own rule, a cell is partly crystallised if its cations' strongest Bragg peak is over half a perfect crystal's. Glassy ones have 0.15 to 0.4 of it, and some lie between.", "The hybrid's gaps of these glasses can miss those of real films by about 2 eV either way. Silica's is 9.9 eV against a measured 8.9 (Afanas'ev and Stesmans, 2000), and MgO's barriers on GaN are 2.3 eV for holes and 0.1 for electrons, against a measured 1.2 and 2.8 (Supardan and colleagues, 2019)."], "against_photoemission": "This very pair wasn't compared. In the check's SiO₂ on 4H-SiC, the insulator's conduction edge over the channel's valence edge is 0.13 eV above one group's measured value, and the barrier for holes is 0.88 eV above one group's measured value. This design may miss by another amount.", "quench_ps": 13.8, "partly_crystallised": false, "strongest_bragg_peak_of_the_cations": 0.216, "barriers_ev": {"electrons": 1.861, "holes": 3.89}, "r2scan_gap_at_one_k_point_ev": 2.449, "largest_force_left_ev_angstrom": 0.041, "structure_from_learned_potential": {"lattice_angstrom": [[9.228, 5.328, 0.0], [-9.228, 5.328, 0.0], [0.0, 0.0, 45.156]], "sites_fractional": [["Si", 0.9979, 0.5041, 0.6047], ["Si", 0.1647, 0.8336, 0.6077], ["Si", 0.0055, 0.011, 0.6094], ["Si", 0.1715, 0.3491, 0.6081], ["Si", 0.3389, 0.6743, 0.6049], ["Si", 0.3339, 0.1743, 0.6066], ["Si", 0.5057, 0.5066, 0.6053], ["Si", 0.6673, 0.8351, 0.6072], ["Si", 0.4996, 0.0121, 0.6092], ["Si", 0.6658, 0.339, 0.6068], ["Si", 0.833, 0.6728, 0.6049], ["Si", 0.8321, 0.1742, 0.6103], ["C", 0.168, 0.6706, 0.5923], ["C", 0.3306, 0.003, 0.5939], ["C", 0.1685, 0.1773, 0.5943], ["C", 0.3379, 0.5066, 0.5921], ["C", 0.5041, 0.8453, 0.5942], ["C", 0.5004, 0.3376, 0.592], ["C", 0.6681, 0.6727, 0.5907], ["C", 0.8352, 0.0067, 0.5956], ["C", 0.6678, 0.1722, 0.5938], ["C", 0.8313, 0.5042, 0.5921], ["C", 0.0024, 0.8413, 0.5938], ["C", 0.9992, 0.3361, 0.5938], ["Si", 0.1669, 0.6675, 0.5508], ["Si", 0.3328, 0.0001, 0.5517], ["Si", 0.1669, 0.1687, 0.5518], ["Si", 0.3339, 0.5005, 0.5508], ["Si", 0.5012, 0.8363, 0.5516], ["Si", 0.5001, 0.3339, 0.5508], ["Si", 0.6667, 0.6676, 0.5502], ["Si", 0.8338, 0.0015, 0.5524], ["Si", 0.667, 0.1672, 0.5518], ["Si", 0.8322, 0.5001, 0.5507], ["Si", 0.0007, 0.8354, 0.5515], ["Si", 0.9994, 0.3328, 0.5516], ["C", 0.1667, 0.5, 0.5373], ["C", 0.3333, 0.8333, 0.5373], ["C", 0.1667, 1.0, 0.5373], ["C", 0.3333, 0.3333, 0.5373], ["C", 0.5, 0.6667, 0.5373], ["C", 0.5, 0.1667, 0.5373], ["C", 0.6667, 0.5, 0.5373], ["C", 0.8333, 0.8333, 0.5373], ["C", 0.6667, 1.0, 0.5373], ["C", 0.8333, 0.3333, 0.5373], ["C", 0.0, 0.6667, 0.5373], ["C", 0.0, 0.1667, 0.5373], ["Si", 0.1667, 0.5, 0.4954], ["Si", 0.3333, 0.8333, 0.4954], ["Si", 0.1667, 1.0, 0.4954], ["Si", 0.3333, 0.3333, 0.4954], ["Si", 0.5, 0.6667, 0.4954], ["Si", 0.5, 0.1667, 0.4954], ["Si", 0.6667, 0.5, 0.4954], ["Si", 0.8333, 0.8333, 0.4954], ["Si", 0.6667, 1.0, 0.4954], ["Si", 0.8333, 0.3333, 0.4954], ["Si", 0.0, 0.6667, 0.4954], ["Si", 0.0, 0.1667, 0.4954], ["C", 0.1667, 0.6667, 0.4814], ["C", 0.3333, 0.0, 0.4814], ["C", 0.1667, 0.1667, 0.4814], ["C", 0.3333, 0.5, 0.4814], ["C", 0.5, 0.8333, 0.4814], ["C", 0.5, 0.3333, 0.4814], ["C", 0.6667, 0.6667, 0.4814], ["C", 0.8333, 0.0, 0.4814], ["C", 0.6667, 0.1667, 0.4814], ["C", 0.8333, 0.5, 0.4814], ["C", 0.0, 0.8333, 0.4814], ["C", 0.0, 0.3333, 0.4814], ["Si", 0.1667, 0.6667, 0.4396], ["Si", 0.3333, 0.0, 0.4396], ["Si", 0.1667, 0.1667, 0.4396], ["Si", 0.3333, 0.5, 0.4396], ["Si", 0.5, 0.8333, 0.4396], ["Si", 0.5, 0.3333, 0.4396], ["Si", 0.6667, 0.6667, 0.4396], ["Si", 0.8333, 0.0, 0.4396], ["Si", 0.6667, 0.1667, 0.4396], ["Si", 0.8333, 0.5, 0.4396], ["Si", 0.0, 0.8333, 0.4396], ["Si", 0.0, 0.3333, 0.4396], ["C", 1.0, 0.5, 0.4258], ["C", 0.1667, 0.8333, 0.4258], ["C", 0.0, 0.0, 0.4258], ["C", 0.1667, 0.3333, 0.4258], ["C", 0.3333, 0.6667, 0.4258], ["C", 0.3333, 0.1667, 0.4258], ["C", 0.5, 0.5, 0.4258], ["C", 0.6667, 0.8333, 0.4258], ["C", 0.5, 1.0, 0.4258], ["C", 0.6667, 0.3333, 0.4258], ["C", 0.8333, 0.6667, 0.4258], ["C", 0.8333, 0.1667, 0.4258], ["Si", 1.0, 0.5, 0.3838], ["Si", 0.1667, 0.8333, 0.3838], ["Si", 0.0, 0.0, 0.3838], ["Si", 0.1667, 0.3333, 0.3838], ["Si", 0.3333, 0.6667, 0.3838], ["Si", 0.3333, 0.1667, 0.3838], ["Si", 0.5, 0.5, 0.3838], ["Si", 0.6667, 0.8333, 0.3838], ["Si", 0.5, 1.0, 0.3838], ["Si", 0.6667, 0.3333, 0.3838], ["Si", 0.8333, 0.6667, 0.3838], ["Si", 0.8333, 0.1667, 0.3838], ["C", 0.1667, 0.6667, 0.3699], ["C", 0.3333, 0.0, 0.3699], ["C", 0.1667, 0.1667, 0.3699], ["C", 0.3333, 0.5, 0.3699], ["C", 0.5, 0.8333, 0.3699], ["C", 0.5, 0.3333, 0.3699], ["C", 0.6667, 0.6667, 0.3699], ["C", 0.8333, 0.0, 0.3699], ["C", 0.6667, 0.1667, 0.3699], ["C", 0.8333, 0.5, 0.3699], ["C", 0.0, 0.8333, 0.3699], ["C", 0.0, 0.3333, 0.3699], ["H", 0.1667, 0.6667, 0.3462], ["H", 0.3333, 0.0, 0.3462], ["H", 0.1667, 0.1667, 0.3462], ["H", 0.3333, 0.5, 0.3462], ["H", 0.5, 0.8333, 0.3462], ["H", 0.5, 0.3333, 0.3462], ["H", 0.6667, 0.6667, 0.3462], ["H", 0.8333, 0.0, 0.3462], ["H", 0.6667, 0.1667, 0.3462], ["H", 0.8333, 0.5, 0.3462], ["H", 0.0, 0.8333, 0.3462], ["H", 0.0, 0.3333, 0.3462], ["Si", 0.9835, 0.49, 0.9971], ["Si", 0.1639, 0.8303, 0.001], ["Si", 0.0051, 0.0047, 0.0006], ["Si", 0.1662, 0.3305, 0.0005], ["Si", 0.3184, 0.6537, 0.9987], ["Si", 0.331, 0.1657, 0.0002], ["Si", 0.5019, 0.4962, 0.9985], ["Si", 0.6785, 0.8308, 0.9986], ["Si", 0.5044, 0.9995, 0.9978], ["Si", 0.6601, 0.3267, 0.0041], ["Si", 0.8319, 0.6632, 0.0024], ["Si", 0.83, 0.1584, 0.0004], ["C", 0.1564, 0.6596, 0.0135], ["C", 0.3359, 0.9987, 0.0125], ["C", 0.1674, 0.1665, 0.0156], ["C", 0.3344, 0.4973, 0.013], ["C", 0.4993, 0.8267, 0.0095], ["C", 0.495, 0.3305, 0.0148], ["C", 0.6644, 0.6623, 0.0142], ["C", 0.8356, 0.9978, 0.0147], ["C", 0.6658, 0.1609, 0.015], ["C", 0.8288, 0.496, 0.0152], ["C", 0.9991, 0.8343, 0.0142], ["C", 0.997, 0.331, 0.0121], ["Si", 0.164, 0.6645, 0.0554], ["Si", 0.3345, 0.0002, 0.0552], ["Si", 0.1668, 0.1667, 0.0564], ["Si", 0.334, 0.4997, 0.0553], ["Si", 0.4998, 0.8319, 0.0542], ["Si", 0.4984, 0.3332, 0.0562], ["Si", 0.6656, 0.6658, 0.0559], ["Si", 0.8338, 0.9996, 0.056], ["Si", 0.6663, 0.1649, 0.0563], ["Si", 0.8337, 0.4998, 0.0564], ["Si", 1.0, 0.834, 0.056], ["Si", 0.9995, 0.3336, 0.0551], ["C", 0.1667, 0.5, 0.0696], ["C", 0.3333, 0.8333, 0.0696], ["C", 0.1667, 1.0, 0.0696], ["C", 0.3333, 0.3333, 0.0696], ["C", 0.5, 0.6667, 0.0696], ["C", 0.5, 0.1667, 0.0696], ["C", 0.6667, 0.5, 0.0696], ["C", 0.8333, 0.8333, 0.0696], ["C", 0.6667, 1.0, 0.0696], ["C", 0.8333, 0.3333, 0.0696], ["C", 0.0, 0.6667, 0.0696], ["C", 0.0, 0.1667, 0.0696], ["Si", 0.1667, 0.5, 0.1115], ["Si", 0.3333, 0.8333, 0.1115], ["Si", 0.1667, 1.0, 0.1115], ["Si", 0.3333, 0.3333, 0.1115], ["Si", 0.5, 0.6667, 0.1115], ["Si", 0.5, 0.1667, 0.1115], ["Si", 0.6667, 0.5, 0.1115], ["Si", 0.8333, 0.8333, 0.1115], ["Si", 0.6667, 1.0, 0.1115], ["Si", 0.8333, 0.3333, 0.1115], ["Si", 0.0, 0.6667, 0.1115], ["Si", 0.0, 0.1667, 0.1115], ["C", 0.1667, 0.6667, 0.1255], ["C", 0.3333, 0.0, 0.1255], ["C", 0.1667, 0.1667, 0.1255], ["C", 0.3333, 0.5, 0.1255], ["C", 0.5, 0.8333, 0.1255], ["C", 0.5, 0.3333, 0.1255], ["C", 0.6667, 0.6667, 0.1255], ["C", 0.8333, 0.0, 0.1255], ["C", 0.6667, 0.1667, 0.1255], ["C", 0.8333, 0.5, 0.1255], ["C", 0.0, 0.8333, 0.1255], ["C", 0.0, 0.3333, 0.1255], ["Si", 0.1667, 0.6667, 0.1673], ["Si", 0.3333, 0.0, 0.1673], ["Si", 0.1667, 0.1667, 0.1673], ["Si", 0.3333, 0.5, 0.1673], ["Si", 0.5, 0.8333, 0.1673], ["Si", 0.5, 0.3333, 0.1673], ["Si", 0.6667, 0.6667, 0.1673], ["Si", 0.8333, 0.0, 0.1673], ["Si", 0.6667, 0.1667, 0.1673], ["Si", 0.8333, 0.5, 0.1673], ["Si", 0.0, 0.8333, 0.1673], ["Si", 0.0, 0.3333, 0.1673], ["C", 1.0, 0.5, 0.1811], ["C", 0.1667, 0.8333, 0.1811], ["C", 0.0, 0.0, 0.1811], ["C", 0.1667, 0.3333, 0.1811], ["C", 0.3333, 0.6667, 0.1811], ["C", 0.3333, 0.1667, 0.1811], ["C", 0.5, 0.5, 0.1811], ["C", 0.6667, 0.8333, 0.1811], ["C", 0.5, 1.0, 0.1811], ["C", 0.6667, 0.3333, 0.1811], ["C", 0.8333, 0.6667, 0.1811], ["C", 0.8333, 0.1667, 0.1811], ["Si", 1.0, 0.5, 0.223], ["Si", 0.1667, 0.8333, 0.223], ["Si", 0.0, 0.0, 0.223], ["Si", 0.1667, 0.3333, 0.223], ["Si", 0.3333, 0.6667, 0.223], ["Si", 0.3333, 0.1667, 0.223], ["Si", 0.5, 0.5, 0.223], ["Si", 0.6667, 0.8333, 0.223], ["Si", 0.5, 1.0, 0.223], ["Si", 0.6667, 0.3333, 0.223], ["Si", 0.8333, 0.6667, 0.223], ["Si", 0.8333, 0.1667, 0.223], ["C", 0.1667, 0.6667, 0.237], ["C", 0.3333, 0.0, 0.237], ["C", 0.1667, 0.1667, 0.237], ["C", 0.3333, 0.5, 0.237], ["C", 0.5, 0.8333, 0.237], ["C", 0.5, 0.3333, 0.237], ["C", 0.6667, 0.6667, 0.237], ["C", 0.8333, 0.0, 0.237], ["C", 0.6667, 0.1667, 0.237], ["C", 0.8333, 0.5, 0.237], ["C", 0.0, 0.8333, 0.237], ["C", 0.0, 0.3333, 0.237], ["H", 0.1667, 0.6667, 0.2607], ["H", 0.3333, 0.0, 0.2607], ["H", 0.1667, 0.1667, 0.2607], ["H", 0.3333, 0.5, 0.2607], ["H", 0.5, 0.8333, 0.2607], ["H", 0.5, 0.3333, 0.2607], ["H", 0.6667, 0.6667, 0.2607], ["H", 0.8333, 0.0, 0.2607], ["H", 0.6667, 0.1667, 0.2607], ["H", 0.8333, 0.5, 0.2607], ["H", 0.0, 0.8333, 0.2607], ["H", 0.0, 0.3333, 0.2607], ["O", 0.1746, 0.5937, 0.6829], ["O", 0.5257, 0.313, 0.8334], ["Si", 0.7756, 0.7973, 0.7126], ["O", 0.5553, 0.7423, 0.8723], ["Si", 0.8084, 0.7647, 0.9429], ["O", 0.8464, 0.9206, 0.6875], ["O", 0.5318, 0.0943, 0.8096], ["Ge", 0.2412, 0.7019, 0.7369], ["O", 0.6435, 0.326, 0.643], ["O", 0.7539, 0.8444, 0.8283], ["Si", 0.5761, 0.505, 0.9277], ["O", 0.5197, 0.4945, 0.73], ["O", 0.9401, 0.8989, 0.8643], ["O", 0.8718, 0.3492, 0.6978], ["Si", 0.3258, 0.9569, 0.8826], ["O", 0.632, 0.9806, 0.85], ["O", 0.6009, 0.0193, 0.7581], ["O", 0.1153, 0.0178, 0.7009], ["O", 0.9842, 0.7312, 0.8221], ["Ge", 0.4477, 0.305, 0.7214], ["Si", 0.0862, 0.9205, 0.7314], ["O", 0.6558, 0.9648, 0.9149], ["O", 0.1999, 0.4545, 0.9057], ["O", 0.1821, 0.8842, 0.8624], ["Si", 0.3016, 0.6696, 0.8051], ["O", 0.2566, 0.3411, 0.859], ["Si", 0.9175, 0.9973, 0.8392], ["O", 0.9246, 0.4577, 0.9611], ["O", 0.4922, 0.2207, 0.6929], ["Si", 0.8438, 0.1975, 0.6833], ["O", 0.163, 0.829, 0.9656], ["O", 0.3489, 0.6742, 0.6406], ["O", 0.0083, 0.0265, 0.81], ["O", 0.2265, 0.7283, 0.8284], ["Si", 0.295, 0.3923, 0.8239], ["O", 0.7451, 0.298, 0.7775], ["O", 0.247, 0.5974, 0.9657], ["Si", 0.5199, 0.8235, 0.8995], ["O", 0.0292, 0.0342, 0.6451], ["O", 0.6635, 0.8035, 0.6428], ["Si", 0.0074, 0.0482, 0.6805], ["O", 0.9573, 0.8255, 0.9231], ["O", 0.7372, 0.8407, 0.964], ["O", 0.7847, 0.1165, 0.8047], ["Si", 0.174, 0.1768, 0.9495], ["O", 0.468, 0.5055, 0.8205], ["Ge", 0.5848, 0.9329, 0.724], ["O", 0.1672, 0.3128, 0.9644], ["O", 0.2654, 0.9755, 0.9143], ["Si", 0.2717, 0.3579, 0.8951], ["O", 0.5321, 0.5218, 0.6413], ["Si", 0.9171, 0.4984, 0.7163], ["O", 0.679, 0.4977, 0.7895], ["Si", 0.1601, 0.8335, 0.8282], ["O", 0.9923, 0.1895, 0.6886], ["O", 0.4743, 0.7532, 0.8145], ["O", 0.2246, 0.9795, 0.8083], ["Si", 0.6807, 0.0812, 0.9408], ["O", 0.2816, 0.735, 0.7752], ["O", 0.1842, 0.2036, 0.9139], ["Ge", 0.8545, 0.7386, 0.8433], ["O", 0.8188, 0.6714, 0.6409], ["O", 0.3984, 0.8572, 0.8865], ["O", 0.3526, 0.1852, 0.6427], ["Si", 0.7648, 0.3773, 0.9432], ["O", 0.1749, 0.8371, 0.7324], ["O", 0.4027, 0.8301, 0.7155], ["O", 0.644, 0.3135, 0.9688], ["O", 0.7256, 0.2504, 0.8499], ["Si", 0.1636, 0.0792, 0.7935], ["O", 0.1376, 0.041, 0.759], ["Si", 0.3646, 0.4837, 0.7207], ["O", 0.2525, 0.2505, 0.8031], ["O", 0.4349, 0.7068, 0.925], ["O", 0.1516, 0.8137, 0.6443], ["O", 0.441, 0.4268, 0.9052], ["O", 0.4473, 0.1047, 0.8677], ["O", 0.9441, 0.6265, 0.6922], ["O", 0.5155, 0.4937, 0.962], ["Si", 0.2687, 0.5398, 0.6635], ["O", 0.9845, 0.5044, 0.6403], ["Ge", 0.0651, 0.6512, 0.6646], ["O", 0.515, 0.266, 0.7534], ["Ge", 0.1174, 0.8196, 0.9289], ["O", 0.7782, 0.4782, 0.7354], ["O", 0.2793, 0.3002, 0.7196], ["Si", 0.66, 0.1273, 0.785], ["O", 0.1253, 0.6668, 0.9159], ["O", 0.2318, 0.4952, 0.8122], ["O", 0.6606, 0.8225, 0.7314], ["O", 0.7352, 0.2355, 0.924], ["Ge", 0.2454, 0.6068, 0.9272], ["Si", 0.5907, 0.8187, 0.84], ["O", 0.6897, 0.6566, 0.6907], ["O", 0.1857, 0.3896, 0.6438], ["Si", 0.7709, 0.1339, 0.8399], ["Si", 0.5987, 0.4729, 0.8208], ["O", 0.5325, 0.0141, 0.9614], ["O", 0.0332, 0.0309, 0.9641], ["O", 0.3144, 0.174, 0.964], ["O", 0.3036, 0.5637, 0.7402], ["O", 0.3789, 0.5338, 0.6862], ["O", 0.8316, 0.6607, 0.9663], ["O", 0.6771, 0.6765, 0.9198], ["O", 0.6989, 0.4561, 0.9228], ["O", 0.6948, 0.0702, 0.6986], ["Si", 0.5531, 0.1831, 0.8402], ["Si", 0.6794, 0.3915, 0.7631], ["O", 0.8128, 0.1297, 0.9646], ["O", 0.4952, 0.0452, 0.6452], ["O", 0.8243, 0.1832, 0.6466], ["O", 0.9076, 0.8146, 0.7336], ["Si", 0.4959, 0.1925, 0.6578], ["Si", 0.6741, 0.6642, 0.6558], ["O", 0.0556, 0.5531, 0.7374], ["O", 0.911, 0.1317, 0.8538], ["O", 0.7088, 0.5719, 0.8478]]}, "structure_after_r2scan": {"lattice_angstrom": [[9.228, 5.328, 0.0], [-9.228, 5.328, 0.0], [0.0, 0.0, 45.156]], "sites_fractional": [["Si", 0.9974, 0.5009, 0.6047], ["Si", 0.1645, 0.8305, 0.6076], ["Si", 0.0051, 0.0068, 0.6091], ["Si", 0.1703, 0.3451, 0.6077], ["Si", 0.3379, 0.6704, 0.6051], ["Si", 0.3338, 0.1712, 0.6066], ["Si", 0.5051, 0.5035, 0.6051], ["Si", 0.6669, 0.832, 0.6073], ["Si", 0.4994, 0.0082, 0.6088], ["Si", 0.6652, 0.3355, 0.6066], ["Si", 0.8328, 0.67, 0.6049], ["Si", 0.8322, 0.1703, 0.6099], ["C", 0.1679, 0.6678, 0.5924], ["C", 0.3303, 0.0002, 0.5939], ["C", 0.1681, 0.1741, 0.5944], ["C", 0.3374, 0.5036, 0.592], ["C", 0.5033, 0.8415, 0.5944], ["C", 0.5, 0.335, 0.592], ["C", 0.668, 0.6701, 0.5908], ["C", 0.835, 0.0034, 0.5957], ["C", 0.6681, 0.1694, 0.5937], ["C", 0.831, 0.5017, 0.5923], ["C", 0.0022, 0.8382, 0.5938], ["C", 0.9986, 0.3334, 0.5936], ["Si", 0.167, 0.6671, 0.5509], ["Si", 0.3326, 0.9995, 0.5517], ["Si", 0.1669, 0.1682, 0.5518], ["Si", 0.3339, 0.5, 0.5508], ["Si", 0.5011, 0.8357, 0.5517], ["Si", 0.5, 0.3335, 0.5508], ["Si", 0.6668, 0.6672, 0.5502], ["Si", 0.8337, 0.0007, 0.5524], ["Si", 0.6671, 0.1668, 0.5518], ["Si", 0.832, 0.4996, 0.5508], ["Si", 0.0006, 0.8347, 0.5516], ["Si", 0.9992, 0.3323, 0.5515], ["C", 0.1667, 0.5, 0.5373], ["C", 0.3333, 0.8333, 0.5373], ["C", 0.1667, 1.0, 0.5373], ["C", 0.3333, 0.3333, 0.5373], ["C", 0.5, 0.6667, 0.5373], ["C", 0.5, 0.1667, 0.5373], ["C", 0.6667, 0.5, 0.5373], ["C", 0.8333, 0.8333, 0.5373], ["C", 0.6667, 1.0, 0.5373], ["C", 0.8333, 0.3333, 0.5373], ["C", 0.0, 0.6667, 0.5373], ["C", 0.0, 0.1667, 0.5373], ["Si", 0.1667, 0.5, 0.4954], ["Si", 0.3333, 0.8333, 0.4954], ["Si", 0.1667, 1.0, 0.4954], ["Si", 0.3333, 0.3333, 0.4954], ["Si", 0.5, 0.6667, 0.4954], ["Si", 0.5, 0.1667, 0.4954], ["Si", 0.6667, 0.5, 0.4954], ["Si", 0.8333, 0.8333, 0.4954], ["Si", 0.6667, 1.0, 0.4954], ["Si", 0.8333, 0.3333, 0.4954], ["Si", 0.0, 0.6667, 0.4954], ["Si", 0.0, 0.1667, 0.4954], ["C", 0.1667, 0.6667, 0.4814], ["C", 0.3333, 0.0, 0.4814], ["C", 0.1667, 0.1667, 0.4814], ["C", 0.3333, 0.5, 0.4814], ["C", 0.5, 0.8333, 0.4814], ["C", 0.5, 0.3333, 0.4814], ["C", 0.6667, 0.6667, 0.4814], ["C", 0.8333, 0.0, 0.4814], ["C", 0.6667, 0.1667, 0.4814], ["C", 0.8333, 0.5, 0.4814], ["C", 0.0, 0.8333, 0.4814], ["C", 0.0, 0.3333, 0.4814], ["Si", 0.1667, 0.6667, 0.4396], ["Si", 0.3333, 0.0, 0.4396], ["Si", 0.1667, 0.1667, 0.4396], ["Si", 0.3333, 0.5, 0.4396], ["Si", 0.5, 0.8333, 0.4396], ["Si", 0.5, 0.3333, 0.4396], ["Si", 0.6667, 0.6667, 0.4396], ["Si", 0.8333, 0.0, 0.4396], ["Si", 0.6667, 0.1667, 0.4396], ["Si", 0.8333, 0.5, 0.4396], ["Si", 0.0, 0.8333, 0.4396], ["Si", 0.0, 0.3333, 0.4396], ["C", 1.0, 0.5, 0.4258], ["C", 0.1667, 0.8333, 0.4258], ["C", 0.0, 0.0, 0.4258], ["C", 0.1667, 0.3333, 0.4258], ["C", 0.3333, 0.6667, 0.4258], ["C", 0.3333, 0.1667, 0.4258], ["C", 0.5, 0.5, 0.4258], ["C", 0.6667, 0.8333, 0.4258], ["C", 0.5, 1.0, 0.4258], ["C", 0.6667, 0.3333, 0.4258], ["C", 0.8333, 0.6667, 0.4258], ["C", 0.8333, 0.1667, 0.4258], ["Si", 1.0, 0.5, 0.3838], ["Si", 0.1667, 0.8333, 0.3838], ["Si", 0.0, 0.0, 0.3838], ["Si", 0.1667, 0.3333, 0.3838], ["Si", 0.3333, 0.6667, 0.3838], ["Si", 0.3333, 0.1667, 0.3838], ["Si", 0.5, 0.5, 0.3838], ["Si", 0.6667, 0.8333, 0.3838], ["Si", 0.5, 1.0, 0.3838], ["Si", 0.6667, 0.3333, 0.3838], ["Si", 0.8333, 0.6667, 0.3838], ["Si", 0.8333, 0.1667, 0.3838], ["C", 0.1667, 0.6667, 0.3699], ["C", 0.3333, 0.0, 0.3699], ["C", 0.1667, 0.1667, 0.3699], ["C", 0.3333, 0.5, 0.3699], ["C", 0.5, 0.8333, 0.3699], ["C", 0.5, 0.3333, 0.3699], ["C", 0.6667, 0.6667, 0.3699], ["C", 0.8333, 0.0, 0.3699], ["C", 0.6667, 0.1667, 0.3699], ["C", 0.8333, 0.5, 0.3699], ["C", 0.0, 0.8333, 0.3699], ["C", 0.0, 0.3333, 0.3699], ["H", 0.1667, 0.6667, 0.3462], ["H", 0.3333, 0.0, 0.3462], ["H", 0.1667, 0.1667, 0.3462], ["H", 0.3333, 0.5, 0.3462], ["H", 0.5, 0.8333, 0.3462], ["H", 0.5, 0.3333, 0.3462], ["H", 0.6667, 0.6667, 0.3462], ["H", 0.8333, 0.0, 0.3462], ["H", 0.6667, 0.1667, 0.3462], ["H", 0.8333, 0.5, 0.3462], ["H", 0.0, 0.8333, 0.3462], ["H", 0.0, 0.3333, 0.3462], ["Si", 0.9845, 0.4899, 0.9971], ["Si", 0.1648, 0.8305, 0.0009], ["Si", 0.0051, 0.0041, 0.0005], ["Si", 0.1663, 0.3306, 0.0004], ["Si", 0.3188, 0.6537, 0.9985], ["Si", 0.3315, 0.1658, 0.0002], ["Si", 0.5025, 0.4964, 0.9986], ["Si", 0.679, 0.8309, 0.9986], ["Si", 0.5046, 0.9995, 0.9977], ["Si", 0.6607, 0.3267, 0.0038], ["Si", 0.8323, 0.6626, 0.0023], ["Si", 0.8302, 0.1583, 0.0005], ["C", 0.1572, 0.66, 0.0134], ["C", 0.3361, 0.9988, 0.0124], ["C", 0.1676, 0.1665, 0.0154], ["C", 0.3347, 0.4973, 0.0128], ["C", 0.4995, 0.8264, 0.0092], ["C", 0.4958, 0.3304, 0.0147], ["C", 0.6651, 0.6624, 0.0141], ["C", 0.8359, 0.9979, 0.0146], ["C", 0.6661, 0.1612, 0.015], ["C", 0.8293, 0.4957, 0.0151], ["C", 0.9997, 0.8337, 0.014], ["C", 0.9974, 0.3307, 0.012], ["Si", 0.164, 0.6646, 0.0553], ["Si", 0.3346, 0.0003, 0.0551], ["Si", 0.1668, 0.1666, 0.0563], ["Si", 0.3341, 0.4996, 0.0552], ["Si", 0.4999, 0.8317, 0.0542], ["Si", 0.4984, 0.3331, 0.0561], ["Si", 0.6656, 0.6658, 0.0558], ["Si", 0.834, 0.9996, 0.056], ["Si", 0.6663, 0.1649, 0.0562], ["Si", 0.8336, 0.4997, 0.0563], ["Si", 0.0, 0.834, 0.0559], ["Si", 0.9994, 0.3334, 0.0551], ["C", 0.1667, 0.5, 0.0696], ["C", 0.3333, 0.8333, 0.0696], ["C", 0.1667, 1.0, 0.0696], ["C", 0.3333, 0.3333, 0.0696], ["C", 0.5, 0.6667, 0.0696], ["C", 0.5, 0.1667, 0.0696], ["C", 0.6667, 0.5, 0.0696], ["C", 0.8333, 0.8333, 0.0696], ["C", 0.6667, 1.0, 0.0696], ["C", 0.8333, 0.3333, 0.0696], ["C", 0.0, 0.6667, 0.0696], ["C", 0.0, 0.1667, 0.0696], ["Si", 0.1667, 0.5, 0.1115], ["Si", 0.3333, 0.8333, 0.1115], ["Si", 0.1667, 1.0, 0.1115], ["Si", 0.3333, 0.3333, 0.1115], ["Si", 0.5, 0.6667, 0.1115], ["Si", 0.5, 0.1667, 0.1115], ["Si", 0.6667, 0.5, 0.1115], ["Si", 0.8333, 0.8333, 0.1115], ["Si", 0.6667, 1.0, 0.1115], ["Si", 0.8333, 0.3333, 0.1115], ["Si", 0.0, 0.6667, 0.1115], ["Si", 0.0, 0.1667, 0.1115], ["C", 0.1667, 0.6667, 0.1255], ["C", 0.3333, 0.0, 0.1255], ["C", 0.1667, 0.1667, 0.1255], ["C", 0.3333, 0.5, 0.1255], ["C", 0.5, 0.8333, 0.1255], ["C", 0.5, 0.3333, 0.1255], ["C", 0.6667, 0.6667, 0.1255], ["C", 0.8333, 0.0, 0.1255], ["C", 0.6667, 0.1667, 0.1255], ["C", 0.8333, 0.5, 0.1255], ["C", 0.0, 0.8333, 0.1255], ["C", 0.0, 0.3333, 0.1255], ["Si", 0.1667, 0.6667, 0.1673], ["Si", 0.3333, 0.0, 0.1673], ["Si", 0.1667, 0.1667, 0.1673], ["Si", 0.3333, 0.5, 0.1673], ["Si", 0.5, 0.8333, 0.1673], ["Si", 0.5, 0.3333, 0.1673], ["Si", 0.6667, 0.6667, 0.1673], ["Si", 0.8333, 0.0, 0.1673], ["Si", 0.6667, 0.1667, 0.1673], ["Si", 0.8333, 0.5, 0.1673], ["Si", 0.0, 0.8333, 0.1673], ["Si", 0.0, 0.3333, 0.1673], ["C", 1.0, 0.5, 0.1811], ["C", 0.1667, 0.8333, 0.1811], ["C", 0.0, 0.0, 0.1811], ["C", 0.1667, 0.3333, 0.1811], ["C", 0.3333, 0.6667, 0.1811], ["C", 0.3333, 0.1667, 0.1811], ["C", 0.5, 0.5, 0.1811], ["C", 0.6667, 0.8333, 0.1811], ["C", 0.5, 1.0, 0.1811], ["C", 0.6667, 0.3333, 0.1811], ["C", 0.8333, 0.6667, 0.1811], ["C", 0.8333, 0.1667, 0.1811], ["Si", 1.0, 0.5, 0.223], ["Si", 0.1667, 0.8333, 0.223], ["Si", 0.0, 0.0, 0.223], ["Si", 0.1667, 0.3333, 0.223], ["Si", 0.3333, 0.6667, 0.223], ["Si", 0.3333, 0.1667, 0.223], ["Si", 0.5, 0.5, 0.223], ["Si", 0.6667, 0.8333, 0.223], ["Si", 0.5, 1.0, 0.223], ["Si", 0.6667, 0.3333, 0.223], ["Si", 0.8333, 0.6667, 0.223], ["Si", 0.8333, 0.1667, 0.223], ["C", 0.1667, 0.6667, 0.237], ["C", 0.3333, 0.0, 0.237], ["C", 0.1667, 0.1667, 0.237], ["C", 0.3333, 0.5, 0.237], ["C", 0.5, 0.8333, 0.237], ["C", 0.5, 0.3333, 0.237], ["C", 0.6667, 0.6667, 0.237], ["C", 0.8333, 0.0, 0.237], ["C", 0.6667, 0.1667, 0.237], ["C", 0.8333, 0.5, 0.237], ["C", 0.0, 0.8333, 0.237], ["C", 0.0, 0.3333, 0.237], ["H", 0.1667, 0.6667, 0.2607], ["H", 0.3333, 0.0, 0.2607], ["H", 0.1667, 0.1667, 0.2607], ["H", 0.3333, 0.5, 0.2607], ["H", 0.5, 0.8333, 0.2607], ["H", 0.5, 0.3333, 0.2607], ["H", 0.6667, 0.6667, 0.2607], ["H", 0.8333, 0.0, 0.2607], ["H", 0.6667, 0.1667, 0.2607], ["H", 0.8333, 0.5, 0.2607], ["H", 0.0, 0.8333, 0.2607], ["H", 0.0, 0.3333, 0.2607], ["O", 0.1747, 0.5881, 0.6831], ["O", 0.5288, 0.3041, 0.8313], ["Si", 0.7762, 0.7851, 0.7127], ["O", 0.558, 0.7391, 0.8733], ["Si", 0.8107, 0.7647, 0.9431], ["O", 0.8483, 0.9063, 0.6874], ["O", 0.5347, 0.0821, 0.8101], ["Ge", 0.242, 0.6888, 0.7366], ["O", 0.6427, 0.3205, 0.6429], ["O", 0.756, 0.837, 0.8286], ["Si", 0.5779, 0.5053, 0.9279], ["O", 0.5167, 0.4822, 0.7296], ["O", 0.9405, 0.8882, 0.8646], ["O", 0.8758, 0.3389, 0.6974], ["Si", 0.3287, 0.9546, 0.8823], ["O", 0.6396, 0.9763, 0.8505], ["O", 0.6045, 0.0112, 0.7581], ["O", 0.1151, 0.0034, 0.7008], ["O", 0.9871, 0.7291, 0.8211], ["Ge", 0.4475, 0.2934, 0.7213], ["Si", 0.0864, 0.907, 0.7314], ["O", 0.6574, 0.965, 0.9151], ["O", 0.2037, 0.4565, 0.9048], ["O", 0.186, 0.8798, 0.8619], ["Si", 0.3042, 0.6622, 0.8052], ["O", 0.2603, 0.3367, 0.859], ["Si", 0.9213, 0.9902, 0.84], ["O", 0.9258, 0.4579, 0.9609], ["O", 0.4931, 0.2107, 0.6929], ["Si", 0.8453, 0.1866, 0.6829], ["O", 0.1681, 0.8309, 0.9653], ["O", 0.3471, 0.6662, 0.6408], ["O", 0.0114, 0.0175, 0.8108], ["O", 0.2251, 0.7198, 0.8276], ["Si", 0.2973, 0.3851, 0.8237], ["O", 0.7439, 0.2889, 0.7782], ["O", 0.2448, 0.5961, 0.9656], ["Si", 0.5221, 0.8227, 0.8999], ["O", 0.0298, 0.0251, 0.645], ["O", 0.6626, 0.7994, 0.6429], ["Si", 0.0082, 0.0355, 0.6803], ["O", 0.9596, 0.8254, 0.9232], ["O", 0.74, 0.8408, 0.964], ["O", 0.789, 0.1099, 0.8047], ["Si", 0.1744, 0.177, 0.9496], ["O", 0.4702, 0.497, 0.8198], ["Ge", 0.5882, 0.9229, 0.7241], ["O", 0.1677, 0.3132, 0.9642], ["O", 0.2672, 0.9738, 0.9137], ["Si", 0.2742, 0.3573, 0.8951], ["O", 0.5318, 0.5182, 0.6412], ["Si", 0.9179, 0.4876, 0.7157], ["O", 0.6808, 0.4921, 0.7881], ["Si", 0.1628, 0.8281, 0.8277], ["O", 0.9916, 0.1756, 0.6887], ["O", 0.4757, 0.7469, 0.8157], ["O", 0.2299, 0.9745, 0.808], ["Si", 0.6813, 0.0818, 0.941], ["O", 0.2901, 0.7261, 0.7746], ["O", 0.1852, 0.2039, 0.9139], ["Ge", 0.8554, 0.7313, 0.8424], ["O", 0.8186, 0.669, 0.6411], ["O", 0.4015, 0.8548, 0.8857], ["O", 0.3531, 0.1801, 0.6428], ["Si", 0.7663, 0.3775, 0.943], ["O", 0.1781, 0.8266, 0.7324], ["O", 0.4066, 0.8158, 0.7157], ["O", 0.6453, 0.3139, 0.9685], ["O", 0.7297, 0.245, 0.8496], ["Si", 0.1647, 0.0706, 0.7934], ["O", 0.134, 0.0268, 0.7592], ["Si", 0.3596, 0.4676, 0.7203], ["O", 0.2523, 0.2425, 0.8029], ["O", 0.4352, 0.7083, 0.9257], ["O", 0.1517, 0.8085, 0.6444], ["O", 0.4432, 0.4274, 0.9053], ["O", 0.4512, 0.1029, 0.8677], ["O", 0.9429, 0.616, 0.692], ["O", 0.5164, 0.4944, 0.962], ["Si", 0.2658, 0.5312, 0.6634], ["O", 0.9852, 0.5001, 0.6403], ["Ge", 0.0661, 0.6462, 0.6644], ["O", 0.5142, 0.2551, 0.7535], ["Ge", 0.1194, 0.8191, 0.9289], ["O", 0.7756, 0.462, 0.7344], ["O", 0.2773, 0.2844, 0.7198], ["Si", 0.662, 0.1178, 0.7851], ["O", 0.1275, 0.6669, 0.9154], ["O", 0.2345, 0.4883, 0.8123], ["O", 0.6674, 0.8166, 0.7323], ["O", 0.7365, 0.2355, 0.9239], ["Ge", 0.246, 0.6056, 0.9273], ["Si", 0.5936, 0.8131, 0.8408], ["O", 0.684, 0.6468, 0.6908], ["O", 0.1819, 0.3824, 0.6435], ["Si", 0.7764, 0.1293, 0.8398], ["Si", 0.6014, 0.4652, 0.8195], ["O", 0.5328, 0.0147, 0.9612], ["O", 0.0334, 0.0311, 0.9638], ["O", 0.3147, 0.1743, 0.9638], ["O", 0.2962, 0.5457, 0.7397], ["O", 0.3718, 0.517, 0.686], ["O", 0.8326, 0.6595, 0.9662], ["O", 0.6793, 0.6766, 0.9199], ["O", 0.7, 0.4557, 0.9225], ["O", 0.6963, 0.0593, 0.6984], ["Si", 0.557, 0.1767, 0.8399], ["Si", 0.6791, 0.3807, 0.7626], ["O", 0.8128, 0.1293, 0.9647], ["O", 0.4954, 0.0391, 0.645], ["O", 0.8258, 0.1752, 0.6464], ["O", 0.9081, 0.7993, 0.7335], ["Si", 0.496, 0.1856, 0.6575], ["Si", 0.673, 0.6599, 0.6557], ["O", 0.054, 0.5442, 0.7376], ["O", 0.9166, 0.1269, 0.8537], ["O", 0.7123, 0.5629, 0.8465]]}, "definitions": "The barrier for holes is the channel's valence edge less the insulator's, and that for electrons is the insulator's conduction edge less the channel's. By our own rule, the glass's valence edge passes over one filled level for every 20 anions, which in oxides usually puts it 0.2 to 0.7 eV under the highest, and with nitrogen can put it further. Its conduction edge passes over up to as many empty levels that are spread over fewer than ten atoms.", "run_times": ["r²SCAN and HSE06 on the channel's crystal (8 atoms): 8 s on 16 vCPUs (Intel Xeon).", "melt, quench and vibrations of the glass with PET-MAD, 6 runs (120 atoms): 2,476 to 2,564 s each on 4 vCPUs (AMD EPYC).", "r²SCAN relaxation of the glass in the DFT code, 5 runs (120 atoms): 98 to 581 s each on 16 vCPUs (AMD EPYC, Intel Xeon).", "levels of the glass in the DFT code, once with HSE06 and twice with dielectric-dependent PBE0, 5 runs (120 atoms): 268 to 457 s each on 16 vCPUs (AMD EPYC, Intel Xeon).", "r²SCAN relaxation of the glass in the DFT code, with no result: 325 s on 16 vCPUs (AMD EPYC).", "melt and quench of the insulator on the channel with PET-MAD, 10 runs (285 atoms): 797 to 1,622 s each on 16 vCPUs (AMD EPYC, Intel Xeon).", "r²SCAN relaxation of the stack in the DFT code, 10 runs (381 atoms): 174 to 792 s each on 16 vCPUs (AMD EPYC, Intel Xeon)."]}